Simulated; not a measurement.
{"material": "amorphous SiO₂/largely crystalline HfO₂ with an oxide layer of 75% V and 25% Ta", "family": "dipole layers between amorphous silica and largely crystalline hafnia", "design": {"dopant": "Ta", "codopant": "V", "share": 75}, "added_cations_1e14_per_cm2": {"Ta": 1.81, "V": 5.44}, "method": "Learned potentials made this structure. NEP89 quenched the two films, and PET-MAD relaxed them, and then, with every mass set to 25 u, melted the middle of the stack at 5000 K, held it at 3200 K for 4.5 ps, cooled it to 1400 K in 9 ps and then to 100 K, and relaxed it. r²SCAN at 500 eV (PAW, Γ point, dipole correction) then relaxed it for up to 12 steps, towards 0.12 eV/Å. Atoms tagged 0 stayed where the potentials put them, and those tagged 2 moved as one body. The undoped stacks' and crystalline oxides' values were calculated beforehand in the DFT code, with the same PAW files. A threshold shift is the vacuum step of a blank, which is the same stack with a layer of HfO₂, less this stack's.", "check_against_measurements": "This method missed its check: for six elements, differences between mean shifts were 0.32 V off, where 0.25 was allowed and predicting no change gives 0.44. That supports a large change's direction, and not its size. The other quantities are unchecked. No measured shift was compared for V.", "limits": "There is no silicon channel, gate metal or fixed charge, and the layer was put at the interface by hand. The potentials have no explicit long-range electrostatics. PET-MAD's energies favour large dipoles more than r²SCAN's do, so it probably exaggerates differences between layers. The slab's free faces can set its gap. The melt's height is fixed by an assumed volume for each oxide, which the added thickness mostly repeats.", "note": "This is one small glass. Its step scatters from glass to glass by 0.6 to 1.2 V, depending on the layer, so only the mean of many is a prediction. A state's shares are as the DFT code divides it among the atoms, and another division would give other shares.", "zero_of_the_shifts": "The blank only adds HfO₂ to HfO₂, which should shift nothing, yet its vacuum step lies 0.26 ± 0.05 V from that of the stack with no layer, for an unknown cause. So the zero of these shifts is unsure by about that much, and those from the blank were mostly more negative than the measured ones.", "threshold_shift_of_all_cells_V": {"mean": -0.383, "standard_error": 0.068, "cells": 124, "mean_from_the_stack_with_no_layer": -0.123}, "r2SCAN": {"vacuum_step_hafnia_less_silica_eV": -0.888, "slab_gap_eV": 1.645, "highest_filled_state_shares": {"O": 0.95, "Si": 0.0, "Hf": 0.05, "V": 0.0, "Ta": 0.0}, "lowest_empty_state_shares": {"O": 0.27, "Si": 0.01, "Hf": 0.01, "V": 0.71, "Ta": 0.0}, "threshold_shift_V": -0.464, "largest_force_left_eV_per_angstrom": 0.984, "dopants": {"Ta": {"effective_coordination_number": 4.34, "oxygen_bond_angstrom": 1.906, "share_of_its_oxygens_on_Si": 0.22, "share_of_its_oxygens_on_Hf": 0.56}, "V": {"effective_coordination_number": 3.73, "oxygen_bond_angstrom": 1.733, "share_of_its_oxygens_on_Si": 0.12, "share_of_its_oxygens_on_Hf": 0.67}}, "Si_O_Si_bridges": 45, "oxygens_on_one_Si": 6, "O_O_bonds": 0}, "structure_from_the_learned_potentials": {"cell_angstrom": [10.5, 10.5, 30.0], "elements": "O O O O Si O O Si O Si O Si O O O O O Si Si O O Si Si Si O Si O O O Si O O O Si Si O O O Si O Si O O Si O Si O O Si O O O O O Si O O O O O O Si O Si Si O O O Si O O Si O O Hf O O O O O Hf O Hf Hf O O O Hf Hf O Hf Hf O O Hf Hf O O O O O O O O O Hf O O Hf Hf O O O O O O O Hf O O O Hf Hf Hf O Hf Hf O O O Hf O O O Hf O O O Hf O Hf O Hf O O O O O O O O V O O V O O V O O O V Ta O V V Ta O O O O O", "tags": "1110101011001110101010100111111101010000011100000000000110011100111100011122121222121121222221111111221212212122121121211121112222122112211121221111111111111111111111111111", "positions_angstrom": [[2.695, 0.572, 14.053], [7.817, 8.409, 9.722], [10.395, 1.495, 14.5], [5.884, 2.443, 5.639], [9.5, 2.823, 13.903], [0.564, 1.267, 5.554], [6.919, 1.89, 11.964], [8.22, 1.629, 8.439], [8.808, 6.084, 9.596], [2.828, 6.023, 10.354], [4.979, 0.571, 7.405], [3.121, 4.092, 7.822], [6.75, 9.588, 11.836], [0.432, 9.268, 9.775], [1.139, 8.167, 12.002], [8.508, 2.124, 5.4], [9.265, 9.312, 11.806], [9.2, 8.319, 6.017], [1.584, 8.366, 9.101], [8.0, 7.351, 5.411], [5.545, 0.674, 10.143], [5.835, 0.018, 8.658], [7.891, 8.582, 11.323], [1.862, 1.843, 8.917], [3.276, 1.653, 5.771], [4.29, 8.014, 9.109], [8.428, 2.108, 9.94], [3.168, 4.786, 9.335], [10.149, 5.857, 11.921], [0.945, 6.642, 12.539], [7.935, 4.378, 11.365], [1.61, 6.837, 9.639], [7.012, 6.582, 7.688], [8.693, 5.815, 11.206], [3.934, 6.487, 6.309], [3.043, 9.017, 9.39], [9.583, 1.3, 7.636], [5.411, 6.386, 5.615], [4.66, 1.943, 6.589], [0.157, 7.94, 5.367], [6.974, 6.236, 6.086], [1.757, 2.606, 12.566], [2.852, 1.608, 10.231], [8.152, 2.764, 11.372], [1.915, 0.639, 7.825], [9.534, 1.0, 6.033], [1.792, 3.168, 7.954], [2.84, 7.321, 5.45], [8.152, 7.243, 8.648], [7.395, 0.229, 8.251], [2.162, 9.77, 5.564], [4.149, 7.168, 7.751], [7.429, 4.682, 5.768], [3.195, 5.057, 6.534], [1.643, 8.293, 5.947], [1.004, 0.262, 11.891], [4.208, 6.936, 10.339], [9.048, 9.944, 5.766], [7.467, 2.858, 7.681], [10.115, 4.061, 14.647], [2.258, 5.822, 11.897], [6.028, 0.546, 11.708], [4.41, 3.12, 7.678], [1.981, 0.748, 6.18], [1.525, 1.649, 11.245], [0.579, 2.021, 9.96], [5.556, 8.945, 8.846], [1.064, 0.899, 20.576], [7.337, 3.072, 6.073], [9.196, 7.953, 7.62], [1.437, 8.235, 7.544], [0.315, 9.393, 11.389], [5.802, 9.7, 15.569], [0.812, 8.453, 20.789], [2.216, 0.477, 24.205], [0.464, 6.875, 24.629], [5.795, 3.218, 19.079], [2.22, 9.723, 22.62], [7.242, 0.662, 20.818], [5.717, 9.731, 22.617], [9.215, 0.478, 24.203], [5.717, 7.204, 22.818], [7.442, 1.866, 19.367], [5.716, 0.48, 24.201], [10.416, 2.477, 17.029], [4.004, 5.838, 20.83], [5.716, 1.954, 22.811], [5.762, 4.738, 20.473], [7.468, 8.317, 23.101], [7.467, 4.435, 24.574], [5.716, 5.73, 24.206], [0.468, 3.063, 23.103], [3.968, 4.434, 24.577], [2.275, 6.388, 19.126], [7.103, 9.422, 17.164], [9.743, 4.464, 16.711], [7.883, 1.021, 15.838], [0.39, 5.825, 20.842], [9.216, 6.289, 15.947], [6.932, 8.324, 20.893], [0.466, 4.433, 24.574], [9.217, 7.199, 22.808], [7.492, 7.581, 17.645], [7.47, 6.877, 24.628], [7.632, 5.793, 20.369], [7.467, 3.067, 23.1], [2.216, 7.196, 22.814], [2.753, 9.014, 18.681], [3.965, 8.315, 23.105], [9.304, 4.474, 20.477], [7.467, 9.685, 24.576], [0.465, 9.683, 24.571], [7.459, 3.38, 20.958], [2.217, 1.946, 22.813], [3.956, 0.673, 20.491], [3.997, 8.586, 20.942], [3.964, 6.876, 24.633], [4.041, 7.322, 19.36], [9.218, 1.949, 22.813], [9.263, 2.727, 19.315], [3.923, 3.287, 20.735], [2.186, 4.825, 20.545], [3.966, 3.066, 23.102], [9.977, 0.471, 16.595], [0.89, 9.639, 15.724], [2.173, 9.867, 20.523], [2.216, 5.726, 24.206], [5.716, 4.482, 22.619], [3.966, 1.626, 24.629], [3.968, 9.684, 24.578], [0.644, 2.092, 19.11], [7.465, 1.628, 24.626], [9.214, 9.727, 22.618], [3.057, 8.017, 16.286], [5.713, 9.965, 20.483], [9.217, 4.476, 22.616], [0.466, 1.624, 24.632], [0.578, 3.369, 20.946], [0.337, 7.143, 19.312], [8.966, 7.83, 19.56], [9.216, 5.729, 24.2], [1.251, 4.977, 16.521], [0.467, 8.312, 23.1], [2.219, 4.475, 22.622], [2.379, 2.779, 15.41], [5.688, 6.222, 19.039], [7.754, 3.511, 16.823], [5.367, 2.058, 15.503], [5.698, 0.841, 18.719], [7.864, 2.965, 14.19], [3.395, 0.074, 16.377], [1.693, 1.877, 14.182], [8.34, 0.267, 18.094], [3.795, 4.669, 17.038], [7.12, 2.465, 15.653], [0.756, 0.273, 18.061], [0.711, 6.956, 14.134], [2.301, 9.262, 16.91], [1.791, 3.789, 18.773], [5.749, 8.796, 18.768], [9.784, 5.307, 18.578], [7.341, 7.368, 19.441], [4.603, 0.438, 14.929], [7.838, 7.048, 11.887], [2.43, 3.886, 17.024], [4.381, 2.012, 19.37], [10.276, 7.748, 15.674], [5.031, 0.511, 13.013], [3.27, 2.059, 18.171], [9.481, 2.561, 12.306], [8.906, 9.117, 15.944], [0.616, 7.742, 17.335]]}, "structure_after_r2SCAN": {"cell_angstrom": [10.5, 10.5, 30.0], "elements": "O O O O Si O O Si O Si O Si O O O O O Si Si O O Si Si Si O Si O O O Si O O O Si Si O O O Si O Si O O Si O Si O O Si O O O O O Si O O O O O O Si O Si Si O O O Si O O Si O O Hf O O O O O Hf O Hf Hf O O O Hf Hf O Hf Hf O O Hf Hf O O O O O O O O O Hf O O Hf Hf O O O O O O O Hf O O O Hf Hf Hf O Hf Hf O O O Hf O O O Hf O O O Hf O Hf O Hf O O O O O O O O V O O V O O V O O O V Ta O V V Ta O O O O O", "tags": "1110101011001110101010100111111101010000011100000000000110011100111100011122121222121121222221111111221212212122121121211121112222122112211121221111111111111111111111111111", "positions_angstrom": [[2.682, 0.504, 14.253], [7.859, 8.38, 9.755], [10.581, 1.006, 14.182], [5.884, 2.443, 5.639], [9.85, 2.395, 13.72], [0.564, 1.267, 5.554], [7.025, 1.766, 12.021], [8.22, 1.629, 8.439], [8.767, 6.017, 9.553], [2.95, 5.968, 10.301], [4.979, 0.571, 7.405], [3.121, 4.092, 7.822], [6.835, 9.5, 11.862], [0.444, 9.128, 9.789], [1.146, 7.959, 11.996], [8.508, 2.124, 5.4], [9.366, 9.289, 11.833], [9.2, 8.319, 6.017], [1.633, 8.31, 9.093], [8.0, 7.351, 5.411], [5.593, 0.617, 10.174], [5.835, 0.018, 8.658], [8.007, 8.525, 11.358], [1.862, 1.843, 8.917], [3.276, 1.653, 5.771], [4.334, 8.009, 9.101], [8.431, 2.102, 9.918], [3.278, 4.741, 9.31], [10.254, 5.632, 11.742], [1.044, 6.384, 12.396], [7.978, 4.285, 11.419], [1.722, 6.769, 9.591], [7.012, 6.582, 7.688], [8.741, 5.706, 11.158], [3.934, 6.487, 6.309], [3.076, 8.99, 9.402], [9.583, 1.3, 7.636], [5.411, 6.386, 5.615], [4.66, 1.943, 6.589], [0.157, 7.94, 5.367], [6.974, 6.236, 6.086], [1.982, 2.401, 12.587], [2.96, 1.594, 10.142], [8.214, 2.672, 11.383], [1.915, 0.639, 7.825], [9.534, 1.0, 6.033], [1.792, 3.168, 7.954], [2.84, 7.321, 5.45], [8.152, 7.243, 8.648], [7.395, 0.229, 8.251], [2.162, 9.77, 5.564], [4.149, 7.168, 7.751], [7.429, 4.682, 5.768], [3.195, 5.057, 6.534], [1.643, 8.293, 5.947], [1.302, 0.042, 11.82], [4.3, 6.917, 10.316], [9.048, 9.944, 5.766], [7.467, 2.858, 7.681], [10.83, 3.437, 14.414], [2.394, 5.655, 11.8], [6.101, 0.45, 11.723], [4.41, 3.12, 7.678], [1.981, 0.748, 6.18], [1.711, 1.494, 11.25], [0.652, 1.906, 10.035], [5.592, 8.936, 8.815], [1.994, 0.057, 20.006], [7.337, 3.072, 6.073], [9.196, 7.953, 7.62], [1.437, 8.235, 7.544], [0.421, 9.261, 11.406], [6.206, 9.432, 15.354], [1.643, 7.656, 20.614], [3.106, -0.41, 23.886], [1.354, 5.989, 24.31], [6.55, 2.356, 18.898], [3.11, 8.837, 22.302], [8.088, -0.236, 20.475], [6.607, 8.844, 22.298], [10.105, -0.409, 23.884], [6.607, 6.317, 22.499], [8.321, 1.033, 19.092], [6.606, -0.406, 23.883], [11.285, 1.88, 16.5], [4.929, 4.891, 20.375], [6.606, 1.067, 22.493], [6.763, 3.959, 20.172], [8.358, 7.431, 22.782], [8.357, 3.549, 24.255], [6.606, 4.844, 23.887], [1.358, 2.176, 22.784], [4.858, 3.548, 24.259], [3.096, 5.568, 18.839], [7.484, 9.04, 17.002], [10.36, 3.853, 16.548], [8.301, 0.572, 15.629], [1.273, 5.001, 20.562], [9.572, 5.554, 15.822], [7.743, 7.484, 20.49], [1.357, 3.546, 24.255], [10.107, 6.312, 22.489], [8.3, 7.245, 17.551], [8.36, 5.991, 24.309], [8.57, 4.904, 20.101], [8.357, 2.181, 22.781], [3.107, 6.31, 22.496], [3.176, 8.111, 18.388], [4.855, 7.429, 22.786], [10.228, 3.61, 20.178], [8.357, 8.799, 24.257], [1.355, 8.796, 24.253], [8.384, 2.504, 20.644], [3.107, 1.06, 22.494], [4.866, -0.216, 20.267], [4.846, 7.651, 20.588], [4.854, 5.989, 24.314], [4.916, 6.45, 18.933], [10.108, 1.063, 22.495], [10.178, 1.918, 18.9], [4.559, 2.34, 20.496], [3.021, 4.009, 20.249], [4.856, 2.18, 22.784], [10.484, -0.147, 16.125], [1.254, 8.886, 15.331], [3.054, 9.02, 20.243], [3.106, 4.84, 23.888], [6.606, 3.595, 22.3], [4.856, 0.74, 24.31], [4.858, 8.798, 24.259], [1.589, 1.326, 18.599], [8.356, 0.741, 24.308], [10.104, 8.84, 22.299], [3.407, 7.374, 15.874], [6.523, 9.089, 20.127], [10.108, 3.589, 22.298], [1.356, 0.738, 24.313], [1.502, 2.504, 20.566], [1.297, 6.445, 19.068], [9.9, 6.902, 19.472], [10.106, 4.842, 23.882], [1.77, 4.794, 16.302], [1.358, 7.426, 22.781], [3.109, 3.588, 22.303], [3.144, 2.785, 15.241], [6.698, 5.468, 18.747], [8.414, 2.883, 16.931], [5.835, 1.688, 15.595], [6.682, -0.04, 18.283], [8.326, 2.758, 14.252], [3.724, -0.568, 16.192], [1.9, 1.937, 14.324], [9.12, -0.39, 17.702], [4.478, 4.736, 16.803], [7.59, 2.058, 15.67], [1.374, -0.385, 17.503], [0.878, 6.457, 13.995], [2.614, 8.534, 16.608], [2.661, 3.136, 18.32], [6.072, 8.092, 18.322], [10.612, 4.588, 18.349], [8.318, 6.545, 19.159], [4.915, 0.146, 14.922], [7.995, 6.978, 11.901], [3.124, 3.871, 16.691], [5.124, 1.233, 19.25], [10.49, 7.16, 15.544], [5.054, 0.379, 12.98], [4.0, 1.174, 18.107], [9.637, 2.375, 12.127], [9.217, 8.574, 15.535], [0.982, 7.243, 17.158]]}, "run_times": ["melt and quench of 2 cells with the learned potential PET-MAD, 64 runs (172 atoms): 4,335 to 5,712 s each on 4 vCPUs (AMD EPYC).", "r²SCAN relaxation, 128 runs (172 atoms): 114 to 1,247 s each on 16 vCPUs (AMD EPYC, Intel Xeon).", "HSE06 single point, 4 runs (172 atoms): 740 to 2,369 s each on 16 vCPUs (AMD EPYC, Intel Xeon)."]}